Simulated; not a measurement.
{"formula": "NiAl2Se4", "space_group": "R-3m", "property": "refractive index and optical absorption", "method": {"name": "r²SCAN+rVV10 by independent particles, moved to HSE06's gap, without excitons, local fields, phonons or spin–orbit coupling", "program": "dft", "known_error": "We have no test on magnets, and in our tests on 54 other crystals with direct gaps over 1.2 eV, it missed the refractive index measured below the gap by 3% on average."}, "notes": ["In a magnet one shift for all transitions is crude, and those within an ion's own shell, which colour many such crystals, are missing. Its magnetic order, with its orbitals, has less symmetry than the given structure, and so adds to any difference between polarisations. Domains, or warmth, would average that part out. Local fields would lower the index and the absorption most for light polarised perpendicular to its layers. In our tests on four layered semiconductors, that index less the one within the layers was 0.2 to 0.6 too high, so a large birefringence may be half the real one, and a small one many times too small or of the wrong sign.", "HSE06 can open a false gap in a magnetic chalcogenide, pnictide or intermetallic compound of V, Cr, Fe, Co or Ni that is really a metal, or make a real gap far too wide: in one of our tests three times the measured one.", "The onsets share the error of HSE06's gap. In our tests on 44 magnetic insulators of 3d metals, HSE06 missed the measured gap, mostly an edge of absorption, by 0.7 eV on average, and was usually too wide.", "The remaining notes are on the crystal's structure and ground state.", "Without a U, the gap in r²SCAN+rVV10 of a compound with moments on an open d shell can be several times too narrow.", "r²SCAN+rVV10 can choose the wrong magnetic order, or give one to a crystal that really has none."], "caution": "Some of these results are doubtful; see the notes after them.", "structure": {"cell": {"a": 3.778, "c": 38.196}, "sites": [["Ni", "3a", 0, 0, 0], ["Al", "6c", 0, 0, 0.2395], ["Se", "6c", 0, 0, 0.1226], ["Se", "6c", 0, 0, 0.3001]], "relaxed_in": "r²SCAN+rVV10", "starting_structure": "a calculated one from the Alexandria database"}, "values": {"refractive_index_at_long_wavelengths": 2.61, "electronic_permittivity": 6.79, "refractive_index_at_589_nm": 3.01, "refractive_index_at_589_nm_by_polarisation": {"across c": 3.1, "along c": 2.81}, "birefringence_at_long_wavelengths": 0.053, "birefringence_at_589_nm": 0.405, "abbe_number": null, "onset_of_direct_absorption_at_1_per_μm_eV": 2.2, "onset_above_band_gap_eV": 0.11, "onset_of_direct_absorption_at_10_per_μm_eV": 2.37, "direct_absorption_at_589_nm_per_μm": 0, "efficiency_of_an_ideal_solar_cell_0.5_μm_thick_by_direct_absorption_percent": 17.7}, "ground_state": {"method": "r²SCAN+rVV10", "program": "dft", "energy_above_hull_meV_per_atom": 9, "magnetic_order": "antiferromagnetic"}, "notes_on_the_results": {"notes": ["Every transition is moved up by 0.86 eV, which makes the least direct gap 2.16 eV, as in HSE06. The band gap in HSE06 is 2.09 eV, and without phonons nothing is absorbed between the two.", "The transition across r²SCAN+rVV10's least direct gap is weak: its Kane energy 2|p|²/m is 0.03 eV, as a mean over polarisations (0.04 across c and 0.00 along c). The first transition at that point whose mean Kane energy is 1 eV or more lies 0.76 eV higher.", "Some polarisation reaches 1 per μm at 2.18 eV, and at 2.52 eV all of them do, a spread of 0.33 eV. By axis, it is first reached at 2.18 eV across c and 2.51 eV along c.", "Up to 9 eV, the mean ε₂, smoothed by 0.1 eV, has peaks of 4.1 at 2.9 eV and 14 at 6.6 eV.", "The mean index rises by 0.1470 from 656 to 486 nm, for an Abbe number of 13.7, which doesn't count, since the crystal absorbs at or near those wavelengths.", "Sunlight (AM1.5G) offers 12.7 mA/cm² above the band gap of 2.09 eV, of which a film 500 nm thick on a mirror, with no reflection at its front, absorbs 10.8 by direct transitions. With only the radiative loss of a perfect absorber with that gap, a film's efficiency would be 17.7%.", "The order of its spins splits polarisations that the given structure makes alike, so the spread of the onsets is unsure, and the birefringence may owe something to that order.", "The remaining notes are on the crystal's structure and ground state.", "A non-collinear magnetic order, of which none was calculated, is likely to be lower.", "In its magnetic order, a distortion strains the crystal by up to 0.3% and shifts atoms by up to 0.03 Å, which is averaged out in the structure that is given."]}, "run_times": {"this_property": ["HSE06 single point with band energies (28 atoms, 12 k-points, bands at 6 k-points, spin-polarised): 2.3 min on 32 vCPUs (AMD EPYC).", "r²SCAN+rVV10 single point with independent-particle optics (28 atoms, 75 k-points, 313 bands, k·p interpolation between the k-points, spin-polarised): 3.2 min on 16 vCPUs (AMD EPYC).", "r²SCAN+rVV10 single point with independent-particle optics (28 atoms, 75 k-points, 1 k-point for the optics, 61 empty bands, spin-polarised): 2.2 min on 16 vCPUs (AMD EPYC).", "Together these used 2.7 vCPU-hours."]}}